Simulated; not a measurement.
{"material": "amorphous Y₂O₃", "defect": "W in place of Y", "method": "These results are calculated by density functional theory, in the hybrid HSE06 unless a key names another functional. The film is modelled by 6 periodic cells, with no surface, which were chosen from 12 for a low energy and a wide gap. First the learned potential PET-MAD-S 1.6 quenched them from the melt at about 600 K/ps, with springs to keep hot anions from pairing. r²SCAN then aged each by keeping whichever of over 100 local disturbances lowered it, and r²SCAN+rVV10 relaxed it to zero stress. Plain r²SCAN then relaxed its atoms once more. Each site is a random Y atom of a cell. The film only relaxes about the defect, and isn't melted or annealed with it, so an impurity that was there during growth may be bonded otherwise. Our plane-wave PAW DFT code relaxed each charge at fixed volume and spin, first in r²SCAN (500 eV) from distorted starts and from the neighbouring charges' structures, and then in HSE06 (450 eV) from the best of those, at the k-point (¼, ¼, ¼), with Γ too for the band edges. Spin–orbit coupling and zero-point motion are left out. Charged cells have Kumagai and Oba's correction, and vertical levels that of Gake et al., both in our own code, with the film's dielectric constants from perturbation theory in r²SCAN, at Γ in one to three of its cells.", "known_error": "In our tests, mostly on vacancies, H and main-group guests in oxides and nitrides, a site's thermodynamic level in HSE06 moved by 0.05 eV in VASP at the same structures (root mean square), by 0.2 in a cell four times as large, and by 0.2 with 60% more starts, which moved a mean of six sites by 0.1. Most hardly moved, and a few by 1 eV or more. Those starts moved HSE06's vertical levels by 0.4 eV, and formation energies in both HSE06 and r²SCAN by 0.2, apart from two sites in Si₃N₄. Where we compared them, HSE06's gaps of such cells lay from about 1.5 eV under measured ones (SiO₂ and AlN) to about 1 over (Nb₂O₅), so whether a level near an edge is in a real film's gap isn't settled.", "check_against_measurements": "In HSE06, eleven vertical levels in amorphous oxides were 0.9 eV from measured absorption, photoemission and detrapping energies (root mean square), which misses our bar of 0.6, though an absorption also has the attraction that these leave out. The error in a change was 1.2 eV, against 2.1 for predicting none. HSE06's thermodynamic levels in two silicate glasses failed against redox potentials in melts: under 80% of pairs were in order, and changes were worse than predicting none. A melt compensates each charge and these cells don't, and the errors follow the defect's charge, by about 1 eV for each unit.", "definitions": "A level is the Fermi level at which two relaxed charges are equal in energy, whatever barrier lies between them. A vertical level keeps the atoms of its first charge, and has no attraction between electron and hole. Each method's edges are its own highest filled and lowest empty levels of the same cell with nothing added. They can be tail states, and they and the film's own traps can lie on the miscoordinated atoms that a fast quench leaves. U is the level at which a charge gains an electron less that at which it loses one. It is given only at sites where every carrier is on or beside the defect, and the spin on the W changes in both steps with no bond between anions made or broken, so its mean needn't be the difference of the mean levels. A carrier counts as spread if under about half of it lies in a sphere of 15 atoms' volume. So small a cell can't hold a shallow, hydrogen-like state. A state with no unpaired electron is spin-restricted. Each method has its own state of each charge, which is the lowest that it found, except that one with a spread carrier has to be 0.7 eV lower to count, and one with a carrier trapped elsewhere 0.5 eV. Charges that weren't tried can be lower, as the film itself can trap further carriers. A bond is any contact within 0.45 Å of the covalent radii's sum that no third atom bridges at over 80°. Formation energies have the Fermi level at the method's own valence edge, and exchange atoms with bcc W and hcp Y. They leave out what the glass itself gained, where undoing the defect shows a gain. If the W held all the change, its formal valence would be the charge plus 3. An atom's spin or share is that in its Voronoi cell.", "charges_tried": ["+3", "+2", "+1", "0", "−1"], "site": "1 of 6", "caution": "Some of these results are doubtful; see the notes after them.", "place_angstrom": [7.4, 2.61, 10.11], "bonds_of_the_Y_that_was_there_in_r2scan": "O at 2.21, O at 2.23, O at 2.25, O at 2.28, O at 2.36, O at 2.48 Å", "the_host_cells_atoms_by_number_of_bonds_in_r2scan": {"O": {"3": 5, "4": 50, "5": 8}, "Y": {"5": 7, "6": 25, "7": 10}}, "structure_before_relaxing_made_from_the_r2scan_host": {"lattice_angstrom": [[11.447, -0.63, -0.244], [-0.638, 11.466, -0.022], [-0.244, -0.023, 11.673]], "positions_angstrom": {"O1": [-1.3, 8.05, 9.41], "O2": [4.0, 6.81, 1.07], "O3": [8.8, 2.86, 5.85], "O4": [5.78, 7.63, 10.73], "O5": [1.81, 8.59, 10.9], "O6": [0.43, 0.44, 5.36], "O7": [6.65, 5.48, 5.06], "O8": [5.07, 10.52, 9.45], "O9": [8.83, 3.55, 8.6], "O10": [-0.7, 9.16, 1.56], "O11": [3.19, 5.46, 10.07], "O12": [2.24, 10.98, 5.9], "O13": [8.28, -0.29, 6.14], "O14": [6.26, 0.09, 3.66], "O15": [3.52, 0.38, 0.17], "O16": [0.03, 3.44, 5.48], "O17": [-0.06, -0.43, 8.0], "O18": [3.64, 8.21, 5.31], "O19": [1.57, 3.21, 3.0], "O20": [1.84, 8.87, 2.62], "O21": [0.8, 0.23, 2.47], "O22": [4.72, 2.77, 2.0], "O23": [3.01, 5.08, 6.77], "O24": [7.94, 8.95, 0.89], "O25": [8.37, 0.71, 9.54], "O26": [5.53, 4.9, 7.53], "O27": [2.99, 2.26, 8.83], "O28": [9.39, 0.52, 3.33], "O29": [6.64, 1.1, 11.92], "O30": [5.51, 8.12, 3.34], "O31": [0.7, 2.22, -0.08], "O32": [1.08, 6.11, 1.84], "O33": [-0.35, 8.97, 4.67], "O34": [5.81, 2.56, 5.43], "O35": [0.27, 5.18, 10.81], "O36": [4.89, 10.85, 6.35], "O37": [9.27, 5.97, 3.02], "O38": [9.59, -0.06, 0.45], "O39": [6.35, 5.49, 1.85], "O40": [11.61, 1.63, 8.48], "O41": [9.11, 3.28, -0.02], "O42": [0.09, 5.55, 8.01], "O43": [2.23, 10.83, 8.69], "O44": [5.15, 9.82, 0.6], "O45": [5.81, 1.82, 8.56], "O46": [5.98, 4.23, 10.79], "O47": [6.59, 8.0, 6.32], "O48": [10.36, 3.0, 2.43], "O49": [-0.21, 10.53, -0.76], "O50": [1.36, 8.22, 7.58], "O51": [3.91, 5.42, 4.12], "O52": [2.92, 2.34, 5.83], "O53": [8.22, 9.22, 4.02], "O54": [7.69, 6.01, 8.68], "O55": [8.14, 9.51, 9.65], "O56": [3.49, 0.3, 3.05], "O57": [7.76, 3.11, 3.06], "O58": [9.33, 6.18, -0.13], "O59": [0.42, 6.11, 4.71], "O60": [4.09, 7.62, 8.34], "O61": [9.28, 5.51, 5.91], "O62": [2.62, 3.92, 0.46], "O63": [9.37, 8.07, 6.42], "Y64": [1.16, 10.48, 4.11], "Y65": [1.22, 10.2, 0.86], "Y66": [7.77, 1.39, 4.68], "Y67": [0.34, 4.14, 1.16], "Y68": [1.62, 0.89, 7.28], "Y69": [4.86, 6.48, 6.02], "Y70": [3.28, 9.46, 7.07], "Y71": [6.36, 11.52, 7.91], "Y72": [11.13, 6.74, 6.16], "Y73": [5.57, 5.92, 9.46], "Y74": [9.8, 5.29, 9.64], "Y75": [4.41, 0.82, 4.96], "Y76": [7.59, 4.46, 6.9], "Y77": [2.62, 1.95, 1.62], "Y78": [8.35, 4.93, 1.28], "Y79": [1.99, 4.41, 4.89], "Y80": [5.32, 0.27, 1.66], "Y81": [4.69, 4.58, 0.61], "Y82": [-2.12, 10.66, 2.46], "Y83": [8.75, 1.7, 1.48], "Y84": [0.02, 1.93, 3.84], "Y85": [0.39, 9.52, 9.13], "Y86": [10.55, 3.02, 7.24], "Y87": [8.13, 7.09, 4.72], "Y88": [9.85, 4.14, 4.25], "Y89": [2.1, 6.53, 0.02], "Y90": [10.53, 0.22, 10.05], "Y91": [3.43, 7.42, 3.22], "Y92": [9.57, 10.1, 5.76], "Y93": [6.12, 7.79, 1.3], "Y94": [7.08, 10.56, -0.57], "Y95": [2.21, 6.3, 8.28], "Y96": [4.32, 3.16, 7.29], "Y97": [4.16, 0.7, 9.82], "Y98": [1.54, 3.42, 10.1], "Y99": [4.05, 8.82, 10.4], "Y100": [8.08, 8.0, 8.1], "Y101": [6.09, 9.63, 4.83], "Y102": [5.78, 4.07, 3.63], "Y103": [9.33, 8.27, 11.15], "Y104": [-0.12, 7.55, 2.96], "W105": [7.4, 2.61, 10.11]}}, "gap_in_hse06_ev": 5.4, "gap_in_r2scan_ev": 4.39, "levels": [{"charges": "+3/+2", "above_valence_edge_in_hse06_ev": 3.13, "below_conduction_edge_in_hse06_ev": 2.27, "above_valence_edge_in_r2scan_ev": 2.54}, {"charges": "+2/+1", "above_valence_edge_in_hse06_ev": 3.73, "below_conduction_edge_in_hse06_ev": 1.67, "above_valence_edge_in_r2scan_ev": 2.98}, {"charges": "+1/0", "above_valence_edge_in_hse06_ev": 3.78, "below_conduction_edge_in_hse06_ev": 1.62, "above_valence_edge_in_r2scan_ev": 3.18}, {"charges": "0/−1", "above_valence_edge_in_hse06_ev": 4.35, "below_conduction_edge_in_hse06_ev": 1.05, "above_valence_edge_in_r2scan_ev": 3.61}], "vertical_levels": [{"from_charge": "+3", "to_charge": "+2", "above_valence_edge_in_hse06_ev": 4.26, "below_conduction_edge_in_hse06_ev": 1.15}, {"from_charge": "+2", "to_charge": "+3", "above_valence_edge_in_hse06_ev": 1.95, "below_conduction_edge_in_hse06_ev": 3.46}, {"from_charge": "+2", "to_charge": "+1", "above_valence_edge_in_hse06_ev": 5.0, "below_conduction_edge_in_hse06_ev": 0.41}, {"from_charge": "+1", "to_charge": "+2", "above_valence_edge_in_hse06_ev": 2.15, "below_conduction_edge_in_hse06_ev": 3.25}, {"from_charge": "+1", "to_charge": "0", "above_valence_edge_in_hse06_ev": 5.1, "below_conduction_edge_in_hse06_ev": 0.3}, {"from_charge": "0", "to_charge": "+1", "above_valence_edge_in_hse06_ev": 2.4, "below_conduction_edge_in_hse06_ev": 3.01}, {"from_charge": "0", "to_charge": "−1", "above_valence_edge_in_hse06_ev": 5.34, "below_conduction_edge_in_hse06_ev": 0.07}, {"from_charge": "−1", "to_charge": "0", "above_valence_edge_in_hse06_ev": 3.36, "below_conduction_edge_in_hse06_ev": 2.05}], "u_by_charge_in_hse06_ev": {"+2": 0.6, "+1": 0.05, "0": 0.57}, "states_in_hse06": [{"charge": "+3", "unpaired_electrons": 0, "lowest_of_the_charges_tried_at_fermi_levels": "below 3.13 eV", "correction_included_in_hse06_ev": 0.8, "bonds_of_the_added_W": "O at 1.91, O at 1.92, O at 1.92, O at 1.93, O at 1.94, O at 1.95 Å", "unpaired_electrons_tried_in_either_method": [0], "starts": {"HSE06": 1, "r²SCAN": 11}, "largest_force_ev_per_angstrom": 0.016, "relaxed_positions_of_atoms_that_moved_over_0.15_angstrom": {"O2": [3.77, 6.78, 1.29], "O3": [8.84, 2.61, 5.95], "O4": [5.49, 6.94, 11.02], "O6": [0.46, 0.71, 5.36], "O8": [4.96, 10.4, 9.43], "O9": [8.18, 3.57, 9.03], "O10": [-0.79, 8.98, 1.28], "O11": [2.85, 5.65, 10.23], "O13": [8.29, -0.56, 6.15], "O14": [6.12, 0.0, 3.7], "O15": [3.46, 0.23, 0.38], "O16": [0.05, 3.7, 5.21], "O17": [-0.04, -0.53, 7.8], "O18": [3.96, 8.24, 5.42], "O20": [1.84, 9.16, 2.56], "O21": [0.67, 0.21, 2.36], "O22": [4.76, 3.21, 1.97], "O23": [3.1, 5.01, 6.88], "O24": [7.84, 8.88, 0.64], "O25": [8.29, 0.94, 9.58], "O26": [5.68, 4.89, 7.77], "O27": [3.05, 2.29, 9.06], "O28": [9.32, 0.36, 3.38], "O29": [6.55, 1.19, 11.51], "O30": [4.77, 8.77, 3.0], "O31": [0.52, 2.4, -0.19], "O32": [1.01, 6.2, 1.98], "O33": [-0.9, 9.57, 4.08], "O34": [5.88, 2.59, 5.61], "O35": [0.05, 5.29, 11.02], "O37": [9.38, 5.84, 2.93], "O38": [9.4, -0.06, 0.45], "O41": [8.57, 3.1, -0.08], "O44": [5.19, 9.64, 0.41], "O45": [5.92, 1.79, 8.86], "O46": [5.93, 3.81, 10.67], "O47": [6.74, 7.94, 6.2], "O48": [10.25, 2.88, 2.19], "O49": [-0.42, 10.63, -0.91], "O51": [4.0, 5.45, 4.28], "O52": [2.97, 2.39, 6.01], "O53": [7.56, 8.67, 3.43], "O54": [8.07, 6.06, 8.18], "O55": [7.78, 9.54, 9.38], "O56": [3.4, 0.48, 3.26], "O57": [7.74, 2.98, 3.2], "O58": [8.71, 6.1, -0.64], "O59": [1.02, 6.83, 4.73], "O61": [9.5, 5.21, 5.83], "O63": [9.6, 8.0, 6.11], "Y64": [1.08, 10.67, 4.06], "Y65": [0.96, 10.35, 0.76], "Y66": [7.69, 1.18, 4.78], "Y67": [0.53, 4.15, 1.27], "Y69": [4.96, 6.45, 6.22], "Y71": [6.43, 11.24, 7.99], "Y72": [11.24, 6.53, 6.23], "Y73": [6.51, 5.67, 9.64], "Y74": [9.89, 5.32, 9.46], "Y75": [4.42, 0.87, 5.13], "Y76": [7.57, 4.29, 6.77], "Y77": [3.02, 2.06, 1.68], "Y79": [2.2, 4.29, 4.94], "Y80": [4.77, -0.86, 2.1], "Y81": [4.59, 4.9, 0.46], "Y82": [-2.26, 10.47, 2.44], "Y83": [8.53, 1.6, 1.55], "Y84": [-0.02, 1.9, 3.64], "Y86": [10.72, 3.02, 6.95], "Y88": [9.6, 3.92, 4.08], "Y89": [1.9, 6.75, 0.11], "Y90": [10.49, 0.43, 10.15], "Y91": [3.1, 7.36, 3.42], "Y92": [9.7, 10.19, 5.65], "Y93": [6.08, 7.82, 1.5], "Y96": [4.34, 3.21, 7.53], "Y97": [4.12, 0.58, 10.03], "Y98": [1.47, 3.56, 10.08], "Y99": [4.1, 8.47, 10.36], "Y100": [8.29, 8.11, 7.79], "Y101": [5.88, 9.46, 4.81], "Y103": [9.18, 8.29, 10.95], "Y104": [-0.16, 7.69, 2.97], "W105": [7.18, 2.43, 10.18]}}, {"charge": "+2", "unpaired_electrons": 1, "carriers": "on or beside the defect", "lowest_of_the_charges_tried_at_fermi_levels": "above 3.13 eV and below 3.73 eV", "correction_included_in_hse06_ev": 0.33, "bonds_of_the_added_W": "O at 1.91, O at 1.92, O at 2.02, O at 2.04, O at 2.05, O at 2.05 Å", "atoms_with_most_spin": [{"atom": "W105", "spin": 0.74}], "other_minima": [{"uncorrected_energy_over_this_in_hse06_ev": 0.25, "unpaired_electrons": 1}], "unpaired_electrons_tried_in_either_method": [1], "starts": {"HSE06": 2, "r²SCAN": 15}, "largest_force_ev_per_angstrom": 0.017, "relaxed_positions_of_atoms_that_moved_over_0.15_angstrom": {"O2": [3.76, 6.8, 1.31], "O3": [8.83, 2.63, 5.91], "O4": [5.47, 7.01, 11.06], "O6": [0.46, 0.71, 5.38], "O9": [8.33, 3.51, 8.95], "O10": [-0.79, 9.01, 1.28], "O11": [2.87, 5.65, 10.23], "O13": [8.27, -0.55, 6.12], "O14": [6.1, 0.01, 3.71], "O15": [3.47, 0.25, 0.38], "O16": [0.05, 3.72, 5.25], "O17": [-0.04, -0.54, 7.79], "O18": [3.95, 8.23, 5.43], "O20": [1.85, 9.18, 2.55], "O21": [0.69, 0.23, 2.36], "O22": [4.76, 3.21, 1.97], "O23": [3.11, 5.01, 6.9], "O24": [7.84, 8.9, 0.66], "O26": [5.68, 4.89, 7.79], "O27": [3.06, 2.32, 9.09], "O28": [9.33, 0.35, 3.39], "O29": [6.6, 1.25, 11.49], "O30": [4.75, 8.79, 3.01], "O31": [0.56, 2.4, -0.17], "O32": [0.99, 6.21, 1.98], "O33": [-0.91, 9.59, 4.07], "O34": [5.87, 2.59, 5.58], "O35": [0.07, 5.29, 11.01], "O37": [9.35, 5.84, 2.89], "O39": [6.39, 5.61, 1.93], "O41": [8.76, 3.14, -0.04], "O44": [5.19, 9.7, 0.42], "O45": [5.92, 1.78, 8.79], "O46": [6.14, 4.01, 10.85], "O47": [6.74, 7.93, 6.2], "O48": [10.3, 2.84, 2.26], "O49": [-0.41, 10.64, -0.92], "O51": [3.98, 5.45, 4.29], "O52": [2.98, 2.37, 6.04], "O53": [7.54, 8.68, 3.44], "O54": [8.07, 6.05, 8.19], "O55": [7.78, 9.44, 9.42], "O56": [3.38, 0.5, 3.27], "O57": [7.74, 3.0, 3.16], "O58": [8.7, 6.16, -0.66], "O59": [0.99, 6.91, 4.72], "O61": [9.48, 5.23, 5.81], "O63": [9.59, 8.0, 6.09], "Y64": [1.07, 10.66, 4.06], "Y65": [0.96, 10.36, 0.76], "Y66": [7.69, 1.19, 4.74], "Y67": [0.51, 4.16, 1.27], "Y69": [4.95, 6.44, 6.23], "Y71": [6.4, 11.31, 7.98], "Y72": [11.23, 6.54, 6.24], "Y73": [6.46, 5.77, 9.65], "Y74": [9.87, 5.31, 9.48], "Y75": [4.42, 0.87, 5.13], "Y76": [7.58, 4.29, 6.79], "Y77": [3.0, 2.08, 1.68], "Y78": [8.24, 4.98, 1.08], "Y79": [2.21, 4.25, 4.97], "Y80": [4.75, -0.84, 2.11], "Y81": [4.62, 4.92, 0.49], "Y82": [-2.26, 10.49, 2.43], "Y83": [8.58, 1.64, 1.51], "Y84": [0.0, 1.91, 3.66], "Y86": [10.69, 3.02, 6.97], "Y88": [9.59, 3.93, 4.06], "Y89": [1.92, 6.74, 0.11], "Y90": [10.48, 0.46, 10.16], "Y91": [3.08, 7.36, 3.43], "Y92": [9.69, 10.19, 5.64], "Y93": [6.07, 7.87, 1.52], "Y96": [4.38, 3.19, 7.55], "Y97": [4.16, 0.62, 10.02], "Y98": [1.49, 3.57, 10.09], "Y99": [4.1, 8.52, 10.37], "Y100": [8.29, 8.1, 7.78], "Y101": [5.87, 9.47, 4.83], "Y103": [9.17, 8.3, 10.94], "Y104": [-0.2, 7.69, 2.95], "W105": [7.28, 2.46, 10.17]}}, {"charge": "+1", "unpaired_electrons": 0, "carriers": "on or beside the defect", "lowest_of_the_charges_tried_at_fermi_levels": "above 3.73 eV and below 3.78 eV", "correction_included_in_hse06_ev": 0.11, "bonds_of_the_added_W": "O at 1.88, O at 1.89, O at 2.00, O at 2.05, O at 2.08 Å", "other_minima": [{"uncorrected_energy_over_this_in_hse06_ev": 0.07, "unpaired_electrons": 2}, {"uncorrected_energy_over_this_in_hse06_ev": 0.27, "unpaired_electrons": 0}], "unpaired_electrons_tried_in_either_method": [0, 2], "starts": {"HSE06": 5, "r²SCAN": 24}, "largest_force_ev_per_angstrom": 0.03, "relaxed_positions_of_atoms_that_moved_over_0.15_angstrom": {"O2": [3.75, 6.74, 1.35], "O3": [8.84, 2.67, 5.86], "O4": [5.42, 6.92, 11.06], "O6": [0.5, 0.69, 5.32], "O9": [8.92, 3.28, 8.68], "O10": [-0.83, 9.03, 1.28], "O11": [2.87, 5.62, 10.21], "O13": [8.33, -0.55, 6.14], "O14": [6.18, 0.03, 3.86], "O15": [3.47, 0.26, 0.32], "O16": [0.01, 3.68, 5.27], "O17": [-0.02, -0.55, 7.76], "O18": [3.96, 8.27, 5.39], "O20": [1.68, 9.03, 2.6], "O21": [0.87, 0.33, 2.32], "O22": [4.69, 3.18, 2.03], "O24": [7.81, 8.87, 0.65], "O25": [8.34, 0.9, 9.52], "O26": [5.64, 4.94, 7.73], "O27": [3.1, 2.31, 9.03], "O28": [9.36, 0.34, 3.37], "O29": [6.46, 0.56, 12.51], "O30": [4.78, 8.91, 2.95], "O31": [0.51, 2.4, -0.22], "O32": [0.9, 6.18, 1.9], "O33": [-0.88, 9.62, 4.05], "O34": [5.88, 2.6, 5.64], "O35": [0.1, 5.26, 10.97], "O36": [4.93, 10.9, 6.51], "O37": [9.33, 5.85, 2.9], "O40": [11.7, 1.63, 8.34], "O41": [8.57, 3.06, -0.18], "O44": [5.15, 9.51, 0.35], "O45": [6.0, 1.89, 8.9], "O46": [6.0, 3.88, 10.75], "O47": [6.75, 7.93, 6.21], "O48": [10.26, 2.9, 2.2], "O49": [-0.37, 10.61, -0.92], "O51": [3.99, 5.5, 4.28], "O52": [2.98, 2.38, 5.98], "O53": [7.57, 8.7, 3.45], "O54": [8.05, 5.99, 8.25], "O55": [7.77, 9.49, 9.34], "O56": [3.53, 0.44, 3.22], "O58": [8.74, 6.12, -0.59], "O59": [0.98, 6.7, 4.72], "O61": [9.44, 5.28, 5.8], "O63": [9.6, 7.99, 6.09], "Y64": [1.14, 10.69, 4.01], "Y65": [1.02, 10.31, 0.75], "Y66": [7.75, 1.19, 4.78], "Y67": [0.51, 4.13, 1.24], "Y69": [4.95, 6.45, 6.2], "Y71": [6.52, 11.19, 8.04], "Y72": [11.23, 6.49, 6.23], "Y73": [6.4, 5.69, 9.63], "Y74": [9.88, 5.28, 9.47], "Y75": [4.46, 0.85, 5.13], "Y76": [7.59, 4.29, 6.81], "Y77": [2.94, 2.02, 1.71], "Y80": [5.17, -0.52, 1.94], "Y81": [4.61, 4.84, 0.5], "Y82": [-2.29, 10.44, 2.43], "Y83": [8.52, 1.54, 1.52], "Y84": [-0.01, 1.93, 3.66], "Y86": [10.62, 2.98, 7.09], "Y87": [8.2, 6.99, 4.64], "Y88": [9.62, 3.93, 4.08], "Y89": [1.93, 6.7, 0.11], "Y90": [10.46, 0.43, 10.15], "Y91": [3.14, 7.46, 3.4], "Y92": [9.72, 10.16, 5.61], "Y93": [6.03, 7.82, 1.49], "Y94": [6.93, 10.56, -0.52], "Y96": [4.35, 3.23, 7.47], "Y97": [4.11, 0.6, 10.0], "Y99": [4.08, 8.48, 10.34], "Y100": [8.31, 8.05, 7.78], "Y101": [5.87, 9.49, 4.81], "Y103": [9.17, 8.3, 10.94], "Y104": [-0.18, 7.7, 2.95], "W105": [7.38, 2.71, 9.9]}}, {"charge": "0", "unpaired_electrons": 1, "carriers": "on or beside the defect", "lowest_of_the_charges_tried_at_fermi_levels": "above 3.78 eV and below 4.35 eV", "bonds_of_the_added_W": "O at 1.88, O at 1.92, O at 1.98, O at 2.03 Å", "atoms_with_most_spin": [{"atom": "W105", "spin": 0.75}, {"atom": "O45", "spin": 0.1, "from_the_added_atom_angstrom": 2.0, "bonds": "W at 2.03, Y at 2.32, Y at 2.33, Y at 2.40 Å"}], "other_minima": [{"uncorrected_energy_over_this_in_hse06_ev": 0.17, "unpaired_electrons": 1}, {"uncorrected_energy_over_this_in_hse06_ev": 0.21, "unpaired_electrons": 3}], "unpaired_electrons_tried_in_either_method": [1, 3], "starts": {"HSE06": 3, "r²SCAN": 26}, "largest_force_ev_per_angstrom": 0.018, "relaxed_positions_of_atoms_that_moved_over_0.15_angstrom": {"O1": [-1.27, 8.17, 9.32], "O2": [3.71, 6.75, 1.37], "O3": [8.93, 2.69, 5.78], "O4": [5.43, 6.87, 11.06], "O5": [1.77, 8.75, 10.86], "O6": [0.51, 0.76, 5.33], "O8": [4.91, 10.37, 9.51], "O9": [9.19, 3.67, 8.37], "O10": [-0.85, 9.08, 1.26], "O11": [2.83, 5.75, 10.29], "O13": [8.32, -0.5, 6.21], "O14": [6.16, -0.02, 3.95], "O15": [3.49, 0.26, 0.35], "O16": [0.11, 3.8, 5.18], "O17": [-0.03, -0.54, 7.73], "O18": [3.97, 8.22, 5.44], "O20": [1.7, 9.1, 2.54], "O21": [0.95, 0.43, 2.3], "O22": [4.68, 3.23, 2.05], "O23": [3.17, 5.01, 6.89], "O24": [7.77, 8.83, 0.64], "O25": [8.07, 1.0, 9.73], "O26": [5.74, 4.87, 7.77], "O27": [3.0, 2.32, 9.01], "O28": [9.4, 0.34, 3.41], "O29": [6.57, 0.33, 12.85], "O30": [4.77, 8.85, 3.0], "O31": [0.34, 2.49, -0.26], "O32": [0.89, 6.21, 1.96], "O33": [-0.91, 9.72, 4.01], "O34": [5.91, 2.57, 5.57], "O35": [0.1, 5.33, 11.01], "O36": [4.91, 10.81, 6.53], "O40": [11.64, 1.62, 8.33], "O41": [8.26, 3.1, -0.03], "O42": [0.28, 5.54, 8.03], "O44": [5.09, 9.44, 0.38], "O45": [5.77, 1.66, 8.64], "O46": [5.64, 3.78, 10.6], "O47": [6.77, 7.94, 6.21], "O48": [10.29, 2.93, 2.18], "O49": [-0.38, 10.7, -0.93], "O51": [4.01, 5.49, 4.29], "O52": [3.01, 2.37, 6.0], "O53": [7.55, 8.69, 3.45], "O54": [8.01, 6.15, 8.25], "O55": [7.81, 9.61, 9.38], "O56": [3.55, 0.45, 3.27], "O58": [8.71, 6.1, -0.63], "O59": [1.02, 7.04, 4.71], "O61": [9.52, 5.34, 5.77], "O62": [2.62, 3.74, 0.35], "O63": [9.62, 8.06, 6.07], "Y64": [1.14, 10.72, 4.0], "Y65": [1.01, 10.37, 0.74], "Y66": [7.75, 1.22, 4.77], "Y67": [0.55, 4.16, 1.26], "Y69": [5.01, 6.42, 6.24], "Y71": [6.38, 11.24, 8.05], "Y72": [11.27, 6.59, 6.24], "Y73": [6.48, 5.67, 9.68], "Y74": [9.94, 5.35, 9.41], "Y75": [4.49, 0.82, 5.18], "Y76": [7.72, 4.3, 6.85], "Y77": [2.99, 1.99, 1.74], "Y79": [2.27, 4.24, 4.96], "Y80": [5.12, -0.62, 2.03], "Y81": [4.52, 4.87, 0.51], "Y82": [-2.37, 10.46, 2.43], "Y83": [8.53, 1.56, 1.52], "Y84": [0.01, 1.97, 3.64], "Y86": [10.71, 3.06, 7.03], "Y88": [9.65, 3.97, 4.07], "Y89": [1.86, 6.82, 0.15], "Y90": [10.36, 0.45, 10.15], "Y91": [3.09, 7.44, 3.47], "Y92": [9.7, 10.25, 5.58], "Y93": [6.0, 7.78, 1.52], "Y94": [6.84, 10.54, -0.45], "Y95": [2.37, 6.34, 8.31], "Y96": [4.41, 3.18, 7.53], "Y97": [4.08, 0.61, 9.97], "Y98": [1.41, 3.55, 10.05], "Y99": [4.06, 8.41, 10.36], "Y100": [8.31, 8.18, 7.78], "Y101": [5.86, 9.46, 4.85], "Y103": [9.14, 8.34, 10.93], "Y104": [-0.19, 7.78, 2.95], "W105": [6.86, 2.42, 10.18]}}, {"charge": "−1", "unpaired_electrons": 2, "carriers": "on or beside the defect", "lowest_of_the_charges_tried_at_fermi_levels": "above 4.35 eV", "correction_included_in_hse06_ev": 0.11, "bonds_of_the_added_W": "O at 1.99, O at 1.99, O at 2.04, O at 2.06 Å", "atoms_with_most_spin": [{"atom": "W105", "spin": 1.5}, {"atom": "O46", "spin": 0.11, "from_the_added_atom_angstrom": 2.0, "bonds": "W at 1.99, Y at 2.19, Y at 2.23 Å"}, {"atom": "O45", "spin": 0.1, "from_the_added_atom_angstrom": 2.1, "bonds": "W at 2.06, Y at 2.29, Y at 2.33, Y at 2.37 Å"}], "other_minima": [{"uncorrected_energy_over_this_in_hse06_ev": 0.26, "unpaired_electrons": 4}, {"uncorrected_energy_over_this_in_hse06_ev": 0.37, "unpaired_electrons": 2}, {"uncorrected_energy_over_this_in_hse06_ev": 0.54, "unpaired_electrons": 0}], "unpaired_electrons_tried_in_either_method": [0, 2, 4], "starts": {"HSE06": 6, "r²SCAN": 22}, "largest_force_ev_per_angstrom": 0.013, "relaxed_positions_of_atoms_that_moved_over_0.15_angstrom": {"O2": [3.71, 6.76, 1.36], "O3": [8.94, 2.68, 5.75], "O4": [5.43, 6.87, 11.05], "O5": [1.78, 8.76, 10.86], "O6": [0.52, 0.77, 5.33], "O7": [6.79, 5.43, 5.11], "O8": [4.92, 10.35, 9.48], "O9": [9.22, 3.64, 8.36], "O10": [-0.85, 9.09, 1.26], "O11": [2.81, 5.74, 10.29], "O13": [8.32, -0.5, 6.18], "O14": [6.16, -0.03, 3.96], "O15": [3.5, 0.25, 0.35], "O16": [0.12, 3.81, 5.17], "O17": [-0.02, -0.54, 7.73], "O18": [3.97, 8.21, 5.43], "O20": [1.7, 9.1, 2.54], "O21": [0.98, 0.44, 2.3], "O22": [4.69, 3.22, 2.06], "O23": [3.16, 5.01, 6.89], "O24": [7.77, 8.84, 0.64], "O25": [8.12, 0.88, 9.71], "O26": [5.73, 4.88, 7.73], "O27": [2.99, 2.31, 9.01], "O28": [9.42, 0.34, 3.4], "O29": [6.64, 0.27, 12.94], "O30": [4.77, 8.84, 2.99], "O31": [0.31, 2.52, -0.28], "O32": [0.91, 6.22, 1.97], "O33": [-0.9, 9.74, 4.0], "O34": [5.93, 2.57, 5.54], "O35": [0.1, 5.34, 11.02], "O36": [4.91, 10.79, 6.52], "O37": [9.36, 5.91, 2.92], "O40": [11.66, 1.62, 8.32], "O41": [8.28, 3.12, -0.05], "O42": [0.28, 5.53, 8.03], "O44": [5.09, 9.46, 0.36], "O45": [5.76, 1.65, 8.6], "O46": [5.5, 3.83, 10.57], "O47": [6.76, 7.92, 6.21], "O48": [10.31, 2.93, 2.18], "O49": [-0.38, 10.69, -0.94], "O51": [4.01, 5.48, 4.29], "O52": [3.03, 2.37, 6.02], "O53": [7.56, 8.69, 3.46], "O54": [8.02, 6.09, 8.25], "O55": [7.8, 9.53, 9.39], "O56": [3.56, 0.45, 3.28], "O58": [8.73, 6.11, -0.62], "O59": [1.0, 7.07, 4.71], "O61": [9.52, 5.34, 5.77], "O62": [2.61, 3.72, 0.36], "O63": [9.61, 8.06, 6.07], "Y64": [1.15, 10.73, 4.01], "Y65": [1.01, 10.38, 0.73], "Y66": [7.76, 1.21, 4.73], "Y67": [0.56, 4.17, 1.26], "Y69": [5.0, 6.41, 6.23], "Y71": [6.4, 11.24, 8.05], "Y72": [11.27, 6.58, 6.24], "Y73": [6.46, 5.59, 9.69], "Y74": [9.92, 5.32, 9.42], "Y75": [4.5, 0.81, 5.2], "Y76": [7.72, 4.27, 6.86], "Y77": [2.99, 1.98, 1.74], "Y79": [2.29, 4.22, 4.96], "Y80": [5.14, -0.63, 2.03], "Y81": [4.53, 4.84, 0.49], "Y82": [-2.39, 10.47, 2.42], "Y83": [8.56, 1.58, 1.48], "Y84": [0.02, 1.97, 3.64], "Y86": [10.73, 3.05, 7.01], "Y88": [9.66, 3.97, 4.06], "Y89": [1.87, 6.82, 0.14], "Y90": [10.34, 0.45, 10.13], "Y91": [3.08, 7.44, 3.46], "Y92": [9.71, 10.24, 5.58], "Y93": [6.0, 7.78, 1.49], "Y94": [6.86, 10.59, -0.48], "Y95": [2.36, 6.34, 8.31], "Y96": [4.42, 3.18, 7.57], "Y97": [4.12, 0.62, 9.98], "Y98": [1.41, 3.55, 10.05], "Y99": [4.08, 8.41, 10.34], "Y100": [8.3, 8.12, 7.79], "Y101": [5.86, 9.45, 4.85], "Y103": [9.13, 8.33, 10.93], "Y104": [-0.19, 7.79, 2.95], "W105": [6.85, 2.42, 10.16]}}], "notes_on_the_results": {"caution": ["This cell began to crystallise in the search, at one charge or more, by the strength of its Bragg reflections. So its levels and bonds needn't be an amorphous film's, and its searched states are given no formation energy."]}}